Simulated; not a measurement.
{"formula": "Sc2Rh2Ga3", "space_group": "C2/m", "property": "plasma frequency and Fermi velocity", "method": {"name": "r²SCAN", "program": "The DFT code and BoltzTraP2 26.3.1", "known_error": "In our tests on 28 metals, its plasma frequencies missed the measured ones by 13% in the median and were mostly too high, most of all in the magnets Fe and FeSn, at 1.7 and 2.6 times the measured."}, "notes": ["BoltzTraP2 interpolated the bands from 1326 irreducible k-points. The sums over the Fermi surface are at 300 K, without spin–orbit coupling. The plasma frequency is Drude's, unscreened. All electrons are taken to have one mean free path λ, which isn't calculated. Correlations that make electrons heavier are left out."], "values": {"plasma_frequency_eV": 3.95, "rms_fermi_velocity_1e5_m_per_s": 4.66, "resistivity_times_mean_free_path_1e-16_ohm_m2": 16.3, "lowest_plasma_frequency_eV": 3.45, "highest_plasma_frequency_eV": 4.49, "resistivity_times_mean_free_path_along_best_axis_1e-16_ohm_m2": 14.1, "resistivity_times_mean_free_path_along_worst_axis_1e-16_ohm_m2": 18.3}, "structure": {"cell": {"a": 9.286, "b": 4.124, "c": 6.533, "beta": 110.71}, "sites": [["Sc", "4i", 0.3492, 0, 0.2238], ["Rh", "4i", 0.3622, 0, 0.7989], ["Ga", "2a", 0, 0, 0], ["Ga", "4i", 0.1256, 0, 0.4495]], "relaxed_in": "r²SCAN", "starting_structure": "a calculated one from the Alexandria database"}, "ground_state": {"method": "r²SCAN", "program": "dft", "energy_above_hull_meV_per_atom": 54, "magnetic_order": "none"}, "notes_on_the_results": {"notes": ["The plasma frequency is 4.49 eV along b, 3.83 at 3° from [10−1] and 3.45 at 18° from [101], with a root mean square of 3.95. On their own k-mesh, these sums have 0.46 states per eV and atom at the Fermi level.", "The resistivity times λ is 14.1 × 10⁻¹⁶ Ω m² along b, 17.1 at 7° from [10−1] and 18.3 at 14° from [101], with a harmonic mean of 16.3."]}, "run_times": {"this_property": ["r²SCAN single point with band energies, 5 runs (7 atoms, 400 k-points): from 9 s (bands at 205 k-points) to 20 s (bands at 1,326 k-points) on 16 vCPUs (AMD EPYC), summing to 69 s.", "BoltzTraP2, band interpolation and Boltzmann transport, 3 runs (7 atoms, 5 bands): from 6 s (205 irreducible k-points) to 10 s (1,326 irreducible k-points) on 4 vCPUs (AMD EPYC), summing to 22 s.", "Together these used 20 vCPU-minutes."]}}